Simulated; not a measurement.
{"formula": "Ba2Sr3As4", "space_group": "P2_1/c", "property": "point defect", "of": {"defect": "Ba vacancy"}, "method": {"name": "HSE06 supercell at one k-point, with the atoms held where r²SCAN+rVV10 left them after a search in PBEsol, and corrected for its size", "program": "VASP 6.6.1, with our DFT code for the band gap and the permittivities, and pydefect 0.10.1 for the correction", "known_error": "This sort of defect wasn't checked systematically, but donors' levels deeper than 0.1 eV were 0.3 eV from measured ones on average, and anion vacancies' 0.5 eV."}, "notes": ["Charges from +2 to −2 were calculated, in a supercell of 54 atoms whose images lie 11.8 Å apart. There, at one k-point, VASP relaxed ten defect structures with PBEsol, and then, with r²SCAN+rVV10, the best at each charge that the defect held. A relaxation stops, often at its first step in the second functional, once it is predicted to gain under 4 meV more in the first or 8 meV in the second, and that gain is counted. One that runs out of steps may have up to 50 meV left. The size correction (after Kumagai and Oba) uses a static permittivity of 18 to 21 by axis."], "caution": "Some of these results are doubtful; see the notes after them.", "structure": {"cell": {"a": 8.911, "b": 8.352, "c": 8.284, "beta": 114.13}, "sites": [["Ba", "4e", 0.3058, 0.1785, 0.4529], ["Sr", "2a", 0, 0, 0], ["Sr", "4e", 0.2854, 0.6516, 0.288], ["As", "4e", 0.003, 0.1085, 0.6097], ["As", "4e", 0.3954, 0.5349, 0.6785]], "relaxed_in": "r²SCAN+rVV10", "starting_structure": "a guess, made by putting other elements into another crystal's structure, and relaxing or resizing it with learned potentials"}, "values": {"host_band_gap_eV": 1.29, "stable_charges": null, "transition_levels": [{"charges": "0/-2", "above_valence_band_eV": null, "below_conduction_band_eV": null}]}, "ground_state": {"method": "r²SCAN+rVV10", "program": "our DFT code", "energy_above_hull_meV_per_atom": 0, "magnetic_order": "none"}, "notes_on_the_results": {"notes": ["VASP then ran HSE06 on two of the defect's structures and on the perfect cell, with the atoms held. Those are the states that were stable in r²SCAN or might become so, and the hybrid hasn't tested any other charge. The valence-band top is the perfect cell's highest level, moved by r²SCAN's step from its k-point to the true top, and the gap of 1.3 eV is HSE06's by our DFT code.", "As the Fermi level rises through the gap, the defect's charge seems to go from 0 to −2. (0/−2) isn't settled: at a charge of −1, its hole might trap itself in so polar a crystal, and no distortion that would trap it was calculated. The charge of 0 may not be stable at all, since the state at a charge of −1 may lie lower. No positive state was found to be stable in the gap.", "Counting from the valence-band top, the study from r²SCAN+rVV10's energies, in the same gap, has (0/−1) not settled; (−1/−2) not settled. Not all of that study's levels are settled.", "At a charge of 0, its 6 nearest As (at first 3.23 to 3.52 Å away) move by up to 0.2 Å outwards, and its 2 nearest Sr (at first 3.67 to 3.92 Å away) move about 0.35 Å inwards. At a charge of −2, its 6 nearest As (at first 3.23 to 3.52 Å away) move by up to 0.2 Å outwards, and its 2 nearest Sr (at first 3.67 to 3.92 Å away) move about 0.35 Å inwards.", "These further numbers aren't settled. By HSE06's own states, at 0 and −2, (0/−2) lies 0.19 eV above the valence-band top. The energy of so spread a hole depends on the cell. At its one k-point, the perfect crystal's highest filled level lies 0.11 eV below the valence-band top, and the hole gains up to 0.08 eV by exchange with itself.", "The study in r²SCAN has these doubts, which the hybrid hasn't tested. Two or more of the vacancy's holes can bond the anions around it in many ways, and the search began from few of those. In our tests on cations' vacancies a wider one lowered some states by over 1 eV, and changed the stable charges of 25 of 38, mostly by adding a positive one low in the gap. So at the charges that hold that many holes the energy may be too high, and a stable charge or a level may be missing or wrong.", "The remaining notes are on the crystal's structure and ground state.", "At its size, the gap in r²SCAN+rVV10 is typically 20 to 40% too narrow, by our tests, and can be under half the real one."]}, "run_times": {"this_property": ["Our DFT code, r²SCAN single point (18 atoms, 16 k-points): 13 s on 4 vCPUs (Intel Xeon).", "Our DFT code, r²SCAN single point (18 atoms, 72 k-points): 20 s on 16 vCPUs (Intel Xeon).", "Our DFT code, r²SCAN single point with band energies, 4 runs (18 atoms, 16 k-points): from 10 s (bands at 20 k-points) to 20 s (bands at 55 k-points) on 16 vCPUs (Intel Xeon), summing to 61 s.", "Our DFT code, r²SCAN single point with band energies, 3 runs (18 atoms): from 24 s (16 k-points, bands at 5 k-points) to 43 s (36 k-points, bands at 4 k-points) on 4 vCPUs (Intel Xeon), summing to 92 s.", "Our DFT code, HSE06 single point with band energies (18 atoms, 36 k-points, bands at 7 k-points): 10 min on 32 vCPUs (Intel Xeon).", "Our DFT code, r²SCAN DFPT Γ-point phonons, permittivity and Born charges with their ground state (18 atoms, 40 k-points, 192-point k-mesh for the field's response in a reduced basis): 27 min on 16 vCPUs (Intel Xeon).", "pydefect, finite-size charge corrections, 11 runs: 2 to 3 s each on 4 vCPUs (AMD EPYC), summing to 25 s.", "Its runs, timed or not, include those on the perfect crystal, and the semilocal search for the defect's structures."]}}